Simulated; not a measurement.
{"formula": "Cs2Co2PtSe4", "space_group": "Fmmm", "property": "altermagnetism and spin splitting", "method": {"name": "r²SCAN+rVV10", "program": "dft", "known_error": "Its classing of a given order agreed with a second analysis for all 137 antiferromagnets in our tests, and r²SCAN overstated the largest splitting by 40% in the one metal that we set against photoemission (Yang et al., arXiv:2405.12575)."}, "notes": ["These values belong to the calculated collinear order, which may well not be the real one, and another order would have others.", "The remaining notes are on the crystal's structure and ground state.", "r²SCAN's large moments can open a gap in a chalcogenide or pnictide of Fe, Co or Ni that is really a metal, as FeSe is, though a real gap may also be over twice as wide.", "r²SCAN+rVV10 can choose the wrong magnetic order, or give one to a crystal that really has none."], "caution": "Some of these results are doubtful; see the notes after them.", "values": {"is_altermagnet": true, "largest_spin_moment_within_a_sphere_μB": 1.22, "wave_type": "d", "mean_splitting_in_the_top_1_eV_of_filled_states_eV": 0.112, "mean_splitting_in_the_bottom_1_eV_of_empty_states_eV": 0.12, "largest_splitting_in_those_filled_states_eV": 0.417, "is_clearly_below_other_sorts_of_order": false, "best_other_order_less_best_altermagnet_meV_per_magnetic_atom": -0.1}, "structure": {"cell": {"a": 6.207, "b": 10.809, "c": 14.385}, "sites": [["Cs", "8i", 0, 0, 0.3403], ["Co", "8e", 0.25, 0.25, 0], ["Pt", "4a", 0, 0, 0], ["Se", "16m", 0, 0.1745, 0.1105]], "relaxed_in": "r²SCAN+rVV10", "starting_structure": "a calculated one, made by putting other elements into a structure from the Materials Project or the Crystallography Open Database and relaxing it with the learned potential PET-OMat"}, "ground_state": {"method": "r²SCAN+rVV10", "program": "dft", "energy_above_hull_meV_per_atom": 58, "magnetic_order": "antiferromagnetic"}, "notes_on_the_results": {"notes": ["In the calculated order, spins are opposed in all of the Co–Co pairs at 3.10 Å. The real crystal's pattern can be another.", "It is an altermagnet, of d-wave type. No translation or inversion takes one spin's atoms to the other's, but a twofold rotation does. So the two spins' bands are split, with a sign that changes across two surfaces through Γ. Of the orders that were searched, the best that isn't an altermagnet lies within 1 meV per Co of it, which is too close to rank. That compares the best order of each sort on the structure and k-points of the search's rougher runs, and so leaves out what each gains by relaxing. The two oppose about the same shares of the near pairs of spins, so a list of orders by those shares may show them as one. An order that alternates from cell to cell is no altermagnet. For each of the 4 distinct ways to double the cell, the one that is most like this order was also run, with no atom moved from this order's own relaxed structure. The lowest of those, which alternates across the (001) planes, lies within 1 meV per Co of it, which is too close to rank. The energy that is given for the best other order counts the lowest of the doubled cells too.", "The splittings leave out spin–orbit coupling, and are between each band and the same band of the other spin at its k-point. A mean splitting is over a mesh of 1,009 k-points that is skewed to keep off the planes where symmetry allows no splitting. The largest splitting found in the top 1 eV of the filled states is 0.42 eV, between −1.02 and −0.61 eV from the valence top, at a point near k = (0.51, 0.55, 0.11). Bands are paired in order of energy, which understates a splitting where they cross. Here k is in the reciprocal axes of the conventional cell."]}, "run_times": {"this_property": ["r²SCAN+rVV10 single point with band energies (9 atoms, 192 k-points, bands at 504 k-points, spin-polarised): 49 s on 16 vCPUs (Intel Xeon).", "r²SCAN+rVV10 single point, 5 runs (spin-polarised): from 16 s (9 atoms, 96 k-points) to 83 s (18 atoms, 48 k-points) on 16 vCPUs (Intel Xeon), summing to 2.9 min.", "Together these used 59 vCPU-minutes."]}}